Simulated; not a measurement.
{"formula": "Y2TiVO6", "space_group": "P2_1/c", "property": "altermagnetism and spin splitting", "method": {"name": "r²SCAN+U (U = 1.4 eV on Ti and 1 eV on V)", "program": "dft", "known_error": "Its classing of a given order agreed with a second analysis for all 137 antiferromagnets in our tests, and r²SCAN overstated the largest splitting by 40% in the one metal that we set against photoemission (Yang et al., arXiv:2405.12575)."}, "notes": ["These values belong to the calculated collinear order, which may well not be the real one, and another order would have others.", "The remaining notes are on the crystal's structure and ground state.", "In our tests on oxides, the gap in r²SCAN with a U missed measured ones by 0.5 eV on average, and was about as often too wide as too narrow.", "r²SCAN+U can choose the wrong magnetic order, or give one to a crystal that really has none."], "caution": "Some of these results are doubtful; see the notes after them.", "structure": {"cell": {"a": 5.305, "b": 5.648, "c": 9.263, "beta": 124.21}, "sites": [["Y", "4e", 0.2714, 0.0692, 0.7518], ["Ti", "2a", 0, 0, 0], ["V", "2d", 0.5, 0, 0.5], ["O", "4e", 0.1234, 0.0469, 0.242], ["O", "4e", 0.2444, 0.7062, 0.0635], ["O", "4e", 0.3565, 0.1858, 0.0556]], "relaxed_in": "r²SCAN+U (U = 1.4 eV on Ti and 1 eV on V)", "starting_structure": "a calculated one from the Alexandria database"}, "values": {"is_altermagnet": true, "largest_spin_moment_within_a_sphere_μB": 2.09, "wave_type": "d", "mean_splitting_in_the_top_1_eV_of_filled_states_eV": 0.021, "mean_splitting_in_the_bottom_1_eV_of_empty_states_eV": 0.023, "largest_splitting_in_those_filled_states_eV": 0.065, "is_clearly_below_other_sorts_of_order": false, "best_other_order_less_best_altermagnet_meV_per_magnetic_atom": 0.0}, "ground_state": {"method": "r²SCAN+U", "program": "dft", "energy_above_hull_meV_per_atom": 0, "magnetic_order": "antiferromagnetic"}, "notes_on_the_results": {"notes": ["In the calculated order, spins are parallel out to 5.30 Å, and opposed in all of the V–V pairs at 5.42 Å and in all at 5.47 Å. The real crystal's pattern can be another.", "It is an altermagnet, of d-wave type. No translation or inversion takes one spin's atoms to the other's, but a twofold screw rotation does. So the two spins' bands are split, with a sign that changes across two surfaces through Γ. Of the orders that were searched, the best that isn't an altermagnet lies within 1 meV per V of it, which is too close to rank. That compares the best order of each sort on the structure and k-points of the search's rougher runs, and so leaves out what each gains by relaxing. An order that alternates from cell to cell is no altermagnet. For each of the 7 distinct ways to double the cell, the one that is most like this order was also run, with no atom moved from this order's own relaxed structure. The lowest of those, which alternates across the (010) planes, lies within 1 meV per V of it, which is too close to rank. The energy that is given for the best other order counts the lowest of the doubled cells too.", "The splittings leave out spin–orbit coupling, and are between each band and the same band of the other spin at its k-point. A mean splitting is over a mesh of 1,009 k-points that is skewed to keep off the planes where symmetry allows no splitting. The largest splitting found in the top 1 eV of the filled states is 0.065 eV, between −0.15 and −0.08 eV from the valence top, at a point near k = (0.2, 0.12, 0.3). Bands are paired in order of energy, which understates a splitting where they cross. Here k is in the reciprocal axes of the conventional cell.", "The remaining notes are on the crystal's structure and ground state.", "The lowest calculated mixture of competing phases rests on the fitted energy of V, with which that metal's compounds are usually off by 0.1 eV for each of its atoms, and seldom by over 0.3. Alloys and other metal-rich compounds of V are left out in r²SCAN+U, and one of them might lower the mixture."]}, "run_times": {"this_property": ["r²SCAN+U single point with band energies, 2 runs (20 atoms, 168 k-points, bands at 252 k-points, spin-polarised): 43 to 52 s each on 16 vCPUs (AMD EPYC).", "r²SCAN+U single point, 8 runs (spin-polarised): from 20 s (20 atoms, 96 k-points) to 70 s (40 atoms, 48 k-points) on 16 vCPUs (AMD EPYC), summing to 5.3 min.", "Together these used 1.8 vCPU-hours."]}}